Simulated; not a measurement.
{"material": "amorphous Ga₀.₇Ti₀.₃O₁N₀.₄₃ on monolayer MoS₂", "family": "amorphous insulators on monolayer channels", "design": {"channel": "MoS2", "host": "Ga", "guest": "Ti", "share": 0.3, "nitrogen": 0.3}, "what": "one periodic stack of amorphous Ga₀.₇Ti₀.₃O₁N₀.₄₃ and monolayer MoS₂, with two interfaces", "formula": "Ga38Mo12Ti16H8N24O57S24", "method": "A stack is periodic, with one perfect trigonal prismatic sheet of 12 formula units between the two faces of a film of the insulator. The film was melted and quenched alone by the learned potential PET-MAD, with every mass set to 25 u, and four hydrogens on each face, which extra anions balance (two H₂O in an oxide). Restraints kept it within 21 Å, the anions apart, and each hydrogen on an anion near its face. That potential, with D3's dispersion, laid the sheet on the film and set the stack's height. Then r²SCAN+rVV10 relaxed its atoms for up to about eight steps at Γ, and r²SCAN at one other k-point lined up the sheet and the film's middle by the potentials at their atoms. The insulator's edges are medians over 6 cells of the glass alone, which PET-MAD quenched and r²SCAN relaxed. They are from PBE0 with 1/ε∞ of exact exchange, in one snapshot of PET-MAD's zero-point and 300 K vibrations. The sheet is cut from the 2H crystal, as r²SCAN+rVV10 relaxes that. Its edges are the free sheet's in HSE06, each moved as spin–orbit coupling moves r²SCAN's. The code is our DFT code, but for the crystal, the spin–orbit shifts and the glass's ε∞, which are VASP's.", "check_against_measurements": {"summary": "This method failed its check, against 20 barriers for holes by photoemission on MoS₂ and WS₂ of one or more layers. A change of insulator was 1.31 eV off (root mean square), where 0.5 was allowed and predicting no change gives 1.28. The values were 1.0 eV off, and the worst, one each of TiO₂ and ZnO, 2.5 eV. Three changes of channel on silica were 0.95 eV off, against 0.57. Six conduction edges by internal photoemission were from 0.4 eV too low to 1.4 eV too high. These figures are from before hydrogen was tethered to the anions in the melt. The channel's gap, which the barrier for electrons subtracts, is unchecked, as are the density, the permittivity and the bonds.", "properties": {}}, "caveats": ["The barriers rest on the dipoles of the film's faces, which the potential and the assumed amount of hydrogen set, and the standard errors leave that out. The potential feels no long-range field, and nothing keeps a film unpolarised. So a stack's barriers are for the film's middle, between faces whose own can differ by 2 eV. An insulator that is grown on a sheet may meet it quite differently, and its screening of the sheet's gap isn't included.", "A stack has a gap if r²SCAN gives it over 0.3 eV at its one k-point. The others are averaged in, and the mean is unsound if they are the majority.", "By our own rule, a cell is partly crystallised if its cations' strongest Bragg peak is over half a perfect crystal's. Glassy ones have 0.15 to 0.4 of it, and some lie between.", "The hybrid's gaps of these glasses can miss those of real films by about 2 eV either way. Silica's is 9.9 eV against a measured 8.9 (Afanas'ev and Stesmans, 2000).", "The quick quench leaves defects in some films, such as molecules of water, or silicon with under four anions."], "this_stack": {"electron_barrier_ev": 0.733, "hole_barrier_ev": 1.337, "r2scan_gap_at_one_k_point_ev": 1.864}, "mean_of_all_stacks": {"electron_barrier_ev": 0.887, "hole_barrier_ev": 1.184, "percent_with_a_gap": 87.5}, "partly_crystallised": false, "strongest_bragg_peak_of_the_cations": 0.185, "closest_pair_across_without_hydrogen": {"atoms": "S–O", "angstrom": 2.83}, "hydrogens_on_no_anion": 0, "oxygens_with_two_or_more_hydrogens": 0, "quench_ps": 15.3, "structure_from_learned_potential": {"lattice_angstrom": [[11.0, 0.0, 0.0], [-5.5, 9.526, 0.0], [0.0, 0.0, 25.469]], "sites_fractional": [["Mo", 0.1595, 0.6668, 0.0504], ["S", 0.8272, 0.3355, 0.9892], ["S", 0.8268, 0.3347, 0.1114], ["Mo", 0.3277, 0.0021, 0.0502], ["S", 0.9928, 0.6674, 0.9897], ["S", 0.9935, 0.6672, 0.1117], ["Mo", 0.1606, 0.1686, 0.0503], ["S", 0.8242, 0.8313, 0.9911], ["S", 0.8269, 0.8343, 0.1123], ["Mo", 0.3271, 0.5014, 0.0503], ["S", 0.9936, 0.1695, 0.9902], ["S", 0.9944, 0.1691, 0.1116], ["Mo", 0.4941, 0.8342, 0.0506], ["S", 0.1602, 0.501, 0.989], ["S", 0.1598, 0.5003, 0.111], ["Mo", 0.4945, 0.3354, 0.0506], ["S", 0.1597, 0.0006, 0.9897], ["S", 0.1609, 0.0019, 0.1113], ["Mo", 0.6591, 0.666, 0.0516], ["S", 0.3278, 0.335, 0.9891], ["S", 0.3273, 0.3351, 0.1114], ["Mo", 0.8275, 0.001, 0.0509], ["S", 0.4949, 0.6679, 0.9897], ["S", 0.4925, 0.6678, 0.1119], ["Mo", 0.6609, 0.1685, 0.0503], ["S", 0.3267, 0.8339, 0.9897], ["S", 0.3272, 0.8358, 0.1108], ["Mo", 0.8263, 0.5008, 0.0507], ["S", 0.4945, 0.1698, 0.9896], ["S", 0.494, 0.1683, 0.1114], ["Mo", 0.9929, 0.8334, 0.0509], ["S", 0.6604, 0.5017, 0.9899], ["S", 0.6601, 0.5003, 0.1122], ["Mo", 0.9934, 0.3351, 0.0504], ["S", 0.6621, 0.0014, 0.9895], ["S", 0.6603, 0.0017, 0.1115], ["O", 0.1677, 0.3477, 0.6444], ["O", 0.8583, 0.3358, 0.3643], ["Ga", 0.1001, 0.4643, 0.683], ["Ga", 0.3186, 0.4146, 0.8194], ["O", 0.3698, 0.9824, 0.6933], ["O", 0.7598, 0.0025, 0.7324], ["O", 0.2356, 0.1955, 0.3207], ["N", 0.8639, 0.2255, 0.471], ["O", 0.2018, 0.8618, 0.5977], ["Ga", 0.5677, 0.6216, 0.3458], ["N", 0.5259, 0.0583, 0.7875], ["O", 0.5673, 0.494, 0.5992], ["N", 0.7475, 0.7621, 0.3807], ["Ti", 0.8499, 0.4928, 0.8304], ["Ga", 0.3123, 0.6693, 0.2778], ["N", 0.3007, 0.0955, 0.8182], ["O", 0.4695, 0.3957, 0.8036], ["Ga", 0.3361, 0.9187, 0.5428], ["N", 0.5196, 0.2924, 0.7226], ["O", 0.9181, 0.0948, 0.6366], ["O", 0.2901, 0.6729, 0.2086], ["N", 0.8486, 0.1666, 0.8409], ["O", 0.6572, 0.8892, 0.8422], ["O", 0.4162, 0.9245, 0.416], ["O", 0.4736, 0.7917, 0.7415], ["Ga", 0.2004, 0.1533, 0.5197], ["O", 0.3858, 0.575, 0.5806], ["O", 0.5781, 0.2666, 0.319], ["O", 0.7671, 0.8168, 0.5785], ["Ga", 0.8959, 0.5027, 0.5923], ["N", 0.6429, 0.1253, 0.67], ["Ga", 0.8026, 0.3544, 0.4377], ["Ga", 0.646, 0.0588, 0.8392], ["O", 0.4977, 0.7286, 0.4007], ["O", 0.1528, 0.5112, 0.3059], ["N", 0.2699, 0.7362, 0.5155], ["N", 0.2506, 0.6476, 0.6542], ["Ti", 0.4333, 0.0961, 0.4487], ["Ti", 0.4879, 0.8672, 0.3574], ["O", 0.1104, 0.361, 0.3886], ["O", 0.9578, 0.9975, 0.9027], ["Ga", 0.0769, 0.6388, 0.4967], ["O", 0.6524, 0.6652, 0.7779], ["Ga", 0.5745, 0.4481, 0.4332], ["O", 1.0, 0.4959, 0.4468], ["Ga", 0.8334, 0.7249, 0.806], ["Ga", 0.6726, 0.1858, 0.3477], ["Ga", 0.8833, 0.939, 0.7257], ["O", 0.7037, 0.9683, 0.4245], ["N", 0.7499, 0.4252, 0.5423], ["N", 0.6176, 0.5968, 0.4863], ["Ga", 0.9886, 0.1941, 0.4267], ["O", 0.0845, 0.7737, 0.7041], ["Ti", 0.358, 0.7008, 0.4537], ["Ti", 0.912, 0.6408, 0.6937], ["Ga", 0.435, 0.5206, 0.5184], ["Ti", 0.5533, 0.4795, 0.735], ["Ga", 0.4171, 0.2613, 0.3394], ["Ti", 0.5592, 0.347, 0.5521], ["O", 0.869, 0.5912, 0.7671], ["O", 0.8578, 0.9355, 0.4896], ["O", 0.0822, 0.0743, 0.7123], ["Ga", 0.1352, 0.086, 0.7867], ["Ga", 0.8177, 0.1447, 0.6825], ["N", 0.1406, 0.2595, 0.8071], ["Ti", 0.0419, 0.4901, 0.3737], ["Ga", 0.5343, 0.7305, 0.8042], ["O", 0.315, 0.2202, 0.6464], ["N", 0.0749, 0.0233, 0.5799], ["O", 0.1656, 0.194, 0.4453], ["Ga", 0.6056, 0.0842, 0.5985], ["Ti", 0.1089, 0.1484, 0.6445], ["O", 0.46, 0.8912, 0.596], ["O", 0.2163, 0.6664, 0.4019], ["Ti", 0.449, 0.1688, 0.6697], ["Ga", 0.7803, 0.9479, 0.3593], ["O", 0.9987, 0.6307, 0.3472], ["Ga", 0.2423, 0.6195, 0.578], ["O", 0.5168, 0.1958, 0.5961], ["O", 0.6306, 0.1795, 0.424], ["O", 0.6851, 0.3364, 0.8284], ["O", 0.9649, 0.071, 0.3735], ["O", 0.9562, 0.2896, 0.72], ["Ga", 0.2802, 0.3901, 0.4148], ["O", 0.698, 0.5469, 0.687], ["Ga", 0.1796, 0.7948, 0.3638], ["O", 0.0103, 0.4655, 0.8357], ["Ga", 0.2098, 0.6154, 0.8148], ["Ti", 0.7085, 0.6809, 0.6331], ["N", 0.7664, 0.5077, 0.426], ["Ti", 0.8994, 0.0182, 0.5557], ["N", 0.7278, 0.0405, 0.5595], ["Ga", 0.5496, 0.9859, 0.7238], ["O", 0.9409, 0.493, 0.6642], ["N", 0.553, 0.8136, 0.5011], ["Ga", 0.8427, 0.6491, 0.369], ["O", 0.35, 0.328, 0.5476], ["N", 0.4925, 0.706, 0.3001], ["Ti", 0.5951, 0.8387, 0.5722], ["Ga", 0.5061, 0.2316, 0.7936], ["O", 0.4842, 0.0051, 0.8845], ["O", 0.7016, 0.5656, 0.3141], ["Ga", 0.0281, 0.8318, 0.5718], ["O", 0.0875, 0.8866, 0.3784], ["Ti", 0.0137, 0.3201, 0.7902], ["N", 0.3641, 0.5952, 0.8348], ["O", 0.8947, 0.6692, 0.6138], ["N", 0.048, 0.4978, 0.5583], ["O", 0.519, 0.0535, 0.5128], ["N", 0.6559, 0.0094, 0.328], ["Ga", 0.4204, 0.6728, 0.684], ["Ga", 0.144, 0.0719, 0.3742], ["Ga", 0.8594, 0.9958, 0.8454], ["O", 0.208, 0.7746, 0.8235], ["O", 0.5859, 0.7498, 0.6453], ["O", 0.4233, 0.5027, 0.6954], ["Ga", 0.9945, 0.3345, 0.5226], ["N", 0.3067, 0.5163, 0.4694], ["O", 0.8516, 0.7954, 0.6832], ["Ti", 0.6906, 0.7942, 0.456], ["O", 0.321, 0.825, 0.3154], ["Ga", 0.7945, 0.5914, 0.4968], ["Ga", 0.3642, 0.4101, 0.6227], ["Ti", 0.6716, 0.0438, 0.4834], ["O", 0.3486, 0.1291, 0.3961], ["N", 0.9392, 0.9223, 0.7959], ["O", 0.5068, 0.2936, 0.4795], ["Ga", 0.2373, 0.8147, 0.6634], ["N", 0.9777, 0.731, 0.5086], ["N", 0.451, 0.4336, 0.3785], ["O", 0.0511, 0.2094, 0.5378], ["O", 0.839, 0.6302, 0.865], ["O", 0.283, 0.0365, 0.5022], ["Ga", 0.35, 0.9494, 0.8243], ["O", 0.1534, 0.5022, 0.7542], ["H", 0.162, 0.4284, 0.304], ["H", 0.5552, 0.7492, 0.268], ["H", 0.1943, 0.6438, 0.1999], ["H", 0.6712, 0.4662, 0.3081], ["H", 0.4653, 0.9497, 0.916], ["H", 0.9723, 0.9181, 0.9012], ["H", 0.2923, 0.1266, 0.8553], ["H", 0.8821, 0.217, 0.8763]]}, "structure_after_r2scan": {"lattice_angstrom": [[11.0, 0.0, 0.0], [-5.5, 9.526, 0.0], [0.0, 0.0, 25.469]], "sites_fractional": [["Mo", 0.1471, 0.6749, 0.0504], ["S", 0.8138, 0.342, 0.9886], ["S", 0.8136, 0.3418, 0.1116], ["Mo", 0.3146, 0.009, 0.0504], ["S", 0.9808, 0.6753, 0.9891], ["S", 0.9806, 0.6747, 0.1118], ["Mo", 0.1472, 0.1754, 0.0502], ["S", 0.8118, 0.8393, 0.9902], ["S", 0.8142, 0.8415, 0.1123], ["Mo", 0.3141, 0.5088, 0.0504], ["S", 0.9802, 0.1758, 0.9893], ["S", 0.9812, 0.1756, 0.1118], ["Mo", 0.4809, 0.8414, 0.0507], ["S", 0.1473, 0.5084, 0.9888], ["S", 0.1464, 0.5075, 0.1113], ["Mo", 0.4807, 0.3419, 0.0505], ["S", 0.1481, 0.0085, 0.9893], ["S", 0.1477, 0.009, 0.1116], ["Mo", 0.6465, 0.6742, 0.0512], ["S", 0.3142, 0.3422, 0.9889], ["S", 0.3138, 0.3419, 0.1116], ["Mo", 0.8147, 0.0082, 0.0508], ["S", 0.4811, 0.6751, 0.9892], ["S", 0.48, 0.6748, 0.1122], ["Mo", 0.6474, 0.1753, 0.0503], ["S", 0.3138, 0.8413, 0.9894], ["S", 0.3142, 0.8427, 0.1115], ["Mo", 0.8139, 0.5086, 0.0503], ["S", 0.4809, 0.1761, 0.989], ["S", 0.481, 0.1753, 0.1118], ["Mo", 0.9806, 0.8415, 0.0506], ["S", 0.647, 0.5088, 0.9891], ["S", 0.6473, 0.5076, 0.1121], ["Mo", 0.9802, 0.3417, 0.0503], ["S", 0.6492, 0.0085, 0.9895], ["S", 0.6476, 0.0087, 0.1118], ["O", 0.1714, 0.3455, 0.6446], ["O", 0.8635, 0.3381, 0.3628], ["Ga", 0.103, 0.4622, 0.6828], ["Ga", 0.3227, 0.4137, 0.8179], ["O", 0.3721, 0.9801, 0.6935], ["O", 0.7636, 0.9984, 0.7322], ["O", 0.2372, 0.1891, 0.32], ["N", 0.8639, 0.2218, 0.469], ["O", 0.2043, 0.8594, 0.5977], ["Ga", 0.5751, 0.6186, 0.3459], ["N", 0.5271, 0.0556, 0.7878], ["O", 0.5693, 0.4908, 0.5993], ["N", 0.7517, 0.7619, 0.3812], ["Ti", 0.8523, 0.4897, 0.8309], ["Ga", 0.3221, 0.6736, 0.2792], ["N", 0.3029, 0.0937, 0.8186], ["O", 0.4732, 0.3934, 0.8035], ["Ga", 0.3404, 0.9169, 0.5424], ["N", 0.5227, 0.2902, 0.7225], ["O", 0.9223, 0.0957, 0.6356], ["O", 0.3027, 0.6778, 0.2097], ["N", 0.8508, 0.1647, 0.8398], ["O", 0.6597, 0.8881, 0.8422], ["O", 0.4052, 0.921, 0.4128], ["O", 0.4766, 0.7895, 0.7412], ["Ga", 0.2032, 0.1498, 0.52], ["O", 0.3881, 0.5724, 0.5808], ["O", 0.5805, 0.2664, 0.3162], ["O", 0.7712, 0.816, 0.5777], ["Ga", 0.8973, 0.4983, 0.593], ["N", 0.6457, 0.122, 0.6711], ["Ga", 0.8057, 0.352, 0.4354], ["Ga", 0.6487, 0.0581, 0.8393], ["O", 0.4989, 0.7194, 0.4041], ["O", 0.1608, 0.5134, 0.3061], ["N", 0.2706, 0.7328, 0.5158], ["N", 0.2537, 0.6454, 0.6544], ["Ti", 0.4394, 0.0964, 0.4476], ["Ti", 0.5009, 0.8685, 0.3601], ["O", 0.1145, 0.3589, 0.3881], ["O", 0.9642, 0.0041, 0.9026], ["Ga", 0.0771, 0.6365, 0.4977], ["O", 0.656, 0.6633, 0.7786], ["Ga", 0.5783, 0.4448, 0.4327], ["O", 0.0043, 0.4901, 0.4486], ["Ga", 0.8366, 0.7224, 0.807], ["Ga", 0.6771, 0.1873, 0.3448], ["Ga", 0.8863, 0.9347, 0.7261], ["O", 0.6837, 0.9574, 0.4208], ["N", 0.7514, 0.4253, 0.5432], ["N", 0.6175, 0.5936, 0.4855], ["Ga", 0.993, 0.1934, 0.4262], ["O", 0.0877, 0.77, 0.705], ["Ti", 0.3566, 0.6891, 0.4557], ["Ti", 0.9147, 0.6386, 0.6943], ["Ga", 0.4358, 0.5134, 0.5192], ["Ti", 0.5579, 0.4786, 0.7352], ["Ga", 0.42, 0.26, 0.3383], ["Ti", 0.5605, 0.3417, 0.5523], ["O", 0.8698, 0.5885, 0.7676], ["O", 0.8418, 0.9429, 0.4878], ["O", 0.0837, 0.0704, 0.7121], ["Ga", 0.1369, 0.0837, 0.7869], ["Ga", 0.8203, 0.1405, 0.6828], ["N", 0.1448, 0.2586, 0.8057], ["Ti", 0.0484, 0.4915, 0.3732], ["Ga", 0.5377, 0.7297, 0.8041], ["O", 0.3185, 0.2188, 0.6463], ["N", 0.0771, 0.0223, 0.5794], ["O", 0.1681, 0.1903, 0.4451], ["Ga", 0.6097, 0.0822, 0.5997], ["Ti", 0.1118, 0.1461, 0.6444], ["O", 0.4632, 0.8905, 0.5957], ["O", 0.2218, 0.6597, 0.4031], ["Ti", 0.4504, 0.1655, 0.6699], ["Ga", 0.7845, 0.9466, 0.3592], ["O", 0.0099, 0.6341, 0.3506], ["Ga", 0.2436, 0.6159, 0.5784], ["O", 0.5182, 0.19, 0.5957], ["O", 0.6301, 0.1814, 0.4198], ["O", 0.6878, 0.3334, 0.8278], ["O", 0.9675, 0.0685, 0.3737], ["O", 0.9597, 0.2855, 0.7201], ["Ga", 0.2839, 0.3868, 0.4142], ["O", 0.6998, 0.5441, 0.6868], ["Ga", 0.1986, 0.8031, 0.3689], ["O", 0.0132, 0.4642, 0.8351], ["Ga", 0.2114, 0.6143, 0.8144], ["Ti", 0.714, 0.6778, 0.6321], ["N", 0.7707, 0.5065, 0.4262], ["Ti", 0.9007, 0.0198, 0.5557], ["N", 0.7308, 0.0389, 0.5609], ["Ga", 0.5503, 0.9834, 0.7242], ["O", 0.9432, 0.4906, 0.6649], ["N", 0.5508, 0.8064, 0.5026], ["Ga", 0.8515, 0.6511, 0.3707], ["O", 0.3522, 0.3236, 0.5484], ["N", 0.5019, 0.7088, 0.3024], ["Ti", 0.5958, 0.8341, 0.5729], ["Ga", 0.5079, 0.2287, 0.7933], ["O", 0.4864, 0.0023, 0.8848], ["O", 0.7117, 0.5668, 0.3148], ["Ga", 0.0314, 0.8307, 0.5717], ["O", 0.0956, 0.8863, 0.3812], ["Ti", 0.0174, 0.3185, 0.7895], ["N", 0.3662, 0.5936, 0.8331], ["O", 0.8977, 0.6672, 0.6138], ["N", 0.0491, 0.4951, 0.5586], ["O", 0.526, 0.048, 0.5095], ["N", 0.6611, 0.0097, 0.3268], ["Ga", 0.4239, 0.6702, 0.6839], ["Ga", 0.1487, 0.0706, 0.3755], ["Ga", 0.8614, 0.9941, 0.8454], ["O", 0.2095, 0.7732, 0.8233], ["O", 0.5895, 0.7457, 0.6448], ["O", 0.4265, 0.5001, 0.6959], ["Ga", 0.0006, 0.3381, 0.5186], ["N", 0.3029, 0.5047, 0.4712], ["O", 0.8545, 0.7915, 0.6834], ["Ti", 0.6817, 0.7857, 0.4551], ["O", 0.3313, 0.8245, 0.3179], ["Ga", 0.7962, 0.5896, 0.497], ["Ga", 0.3677, 0.4084, 0.6235], ["Ti", 0.6809, 0.0391, 0.4838], ["O", 0.3532, 0.1336, 0.3966], ["N", 0.9421, 0.9198, 0.7963], ["O", 0.5119, 0.2931, 0.48], ["Ga", 0.2395, 0.8119, 0.6635], ["N", 0.9798, 0.7319, 0.508], ["N", 0.4552, 0.4314, 0.3779], ["O", 0.0509, 0.2071, 0.5357], ["O", 0.8427, 0.6271, 0.8657], ["O", 0.2908, 0.0375, 0.5028], ["Ga", 0.3519, 0.9474, 0.8251], ["O", 0.154, 0.5005, 0.7541], ["H", 0.1659, 0.4283, 0.3027], ["H", 0.5653, 0.7546, 0.2707], ["H", 0.2058, 0.6423, 0.2007], ["H", 0.6812, 0.4678, 0.3079], ["H", 0.4687, 0.9444, 0.9156], ["H", 0.9834, 0.9276, 0.9022], ["H", 0.2948, 0.1258, 0.8556], ["H", 0.8869, 0.2161, 0.8749]]}, "definitions": "The barrier for holes is the channel's valence edge less the insulator's, and that for electrons is the insulator's conduction edge less the channel's. By our own rule, the glass's valence edge passes over one filled level for every 20 anions, which in oxides usually puts it 0.2 to 0.7 eV under the highest, and with nitrogen can put it further. Its conduction edge passes over up to as many empty levels that are spread over fewer than ten atoms.", "run_times": ["r²SCAN and HSE06 on the channel in our DFT code, 2 runs (3 to 12 atoms): 8 to 30 s each on 16 vCPUs (AMD EPYC, Intel Xeon).", "melt, quench and vibrations of the glass with PET-MAD, 6 runs (122 atoms): 1,941 to 3,144 s each on 4 vCPUs (AMD EPYC).", "r²SCAN relaxation of the glass in our DFT code, 6 runs (122 atoms): 311 to 630 s each on 16 vCPUs (AMD EPYC, Intel Xeon).", "levels of the glass in our DFT code, once with HSE06 and twice with dielectric-dependent PBE0, 6 runs (122 atoms): 480 to 1,030 s each on 16 vCPUs (AMD EPYC, Intel Xeon).", "melt and quench of the film with PET-MAD, 16 runs (143 atoms): 1,013 to 3,450 s each on 4 vCPUs (AMD EPYC, Intel Xeon).", "relaxation of the sheet on the film with PET-MAD and D3, 16 runs (179 atoms): 455 to 919 s each on 4 vCPUs (AMD EPYC).", "r²SCAN+rVV10 relaxation of the stack in our DFT code, 16 runs (179 atoms): 74 to 144 s each on 16 vCPUs (AMD EPYC, Intel Xeon)."]}